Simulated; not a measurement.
{"formula": "Ag2CdSiSe4", "space_group": "I-42m", "property": "point defect", "of": {"defect": "Li on Cd's site"}, "method": {"name": "HSE06 supercell at one k-point, with the atoms held where r²SCAN+rVV10 left them after a search in PBEsol, and corrected for its size", "program": "VASP 6.6.1, with our DFT code for the band gap and the permittivities, and pydefect 0.10.1 for the correction", "known_error": "Only two deep acceptors' levels were checked, which were 0.06 and 0.13 eV deeper than measured."}, "notes": ["Charges from +1 to −1 were calculated, in a supercell of 48 atoms whose images lie 11.0 Å apart. There, at one mean-value k-point, away from Γ, VASP relaxed nine defect structures with PBEsol, and then, with r²SCAN+rVV10, the best at each charge that the defect held. A relaxation stops, often at its first step in the second functional, once it is predicted to gain under 4 meV more in the first or 8 meV in the second, and that gain is counted. One that runs out of steps may have up to 50 meV left. The size correction (after Kumagai and Oba) uses a static permittivity of 9.1 to 10.7 by axis.", "Only the nearest neighbours are listed, so longer bonds may be left out.", "The remaining notes are on the crystal's structure and ground state.", "Another structure of this formula, one from our own calculations in space group I-4, lies 12 meV per atom below the crystal.", "r²SCAN+rVV10 puts Cu's and Ag's filled d levels too high, so such a compound's gap is typically 0.6 to 1.1 eV too narrow, and can close."], "caution": "Some of these results are doubtful; see the notes after them.", "values": {"host_band_gap_eV": 1.4, "stable_charges": [0, -1], "transition_levels": [{"charges": "0/-1", "above_valence_band_eV": null, "below_conduction_band_eV": null}]}, "structure": {"cell": {"a": 5.805, "c": 12.01}, "sites": [["Ag", "4d", 0, 0.5, 0.25], ["Cd", "2a", 0, 0, 0], ["Si", "2b", 0, 0, 0.5], ["Se", "8i", 0.2217, 0.2217, 0.3846]], "relaxed_in": "r²SCAN+rVV10", "starting_structure": "a calculated one, made by putting other elements into a structure from the Materials Project or the Crystallography Open Database and relaxing it with the learned potential PET-OMat"}, "ground_state": {"method": "r²SCAN+rVV10", "program": "our DFT code", "energy_above_hull_meV_per_atom": 30, "magnetic_order": "none"}, "notes_on_the_results": {"notes": ["VASP then ran HSE06 on three of the defect's structures and on the perfect cell, with the atoms held. Those are the states that were stable in r²SCAN or might become so, and the hybrid hasn't tested any other charge. The valence-band top is the perfect cell's highest level, moved by r²SCAN's step from its k-point to the true top, and the gap of 1.4 eV is HSE06's by our DFT code.", "A carrier is widely spread in the hybrid. In so small a cell its exchange with itself and the size correction then make its level too deep, so that isn't settled. In our tests such acceptors came out 0.15 to 0.35 eV deeper than measured.", "As the Fermi level rises through the gap, the defect's charge goes from 0 to −1. (0/−1) isn't settled, and came out 0.08 eV above the valence-band top and 1.32 eV below the conduction-band bottom. No positive state was found to be stable in the gap (though the crossing (+1/0) lies only 0.25 eV inside the valence band).", "Counting from the valence-band top, the study from r²SCAN+rVV10's energies, in the same gap, has (0/−1) not settled.", "At a charge of −1, it has 4 Se at 2.60 Å, where Cd had 4 Se at 2.67 Å. At a charge of 0, with one unpaired electron, it has 4 Se at 2.60 Å, where Cd had 4 Se at 2.67 Å.", "At a charge of 0 a carrier has a wide orbital, which in so small a cell gains up to 0.11 eV too much by exchange with itself, so it may be bound that much less."]}, "run_times": {"this_property": ["Our DFT code, r²SCAN single point, 2 runs (8 atoms): 8 s (200 k-points) and 9 s (75 k-points) on 4 vCPUs.", "Our DFT code, r²SCAN single point with band energies, 3 runs (8 atoms): from 7 s (5×5×5 k-mesh, bands at 4 k-points) to 16 s (147 k-points, bands at 71 k-points) on 4 vCPUs, summing to 34 s.", "Our DFT code, HSE06 single point with band energies (8 atoms, 75 k-points, bands at 2 k-points): 79 s on 16 vCPUs (Intel Xeon).", "Our DFT code, r²SCAN DFPT Γ-point phonons, permittivity and Born charges with their ground state (8 atoms, 147 k-points, 8×8×8 k-mesh for the density and further k-points of its own for the field's response): 8.8 min on 4 vCPUs (Intel Xeon Platinum 8259CL).", "pydefect, finite-size charge corrections, 15 runs: 2 to 5 s each on 4 vCPUs, summing to 41 s.", "Its runs, timed or not, include those on the perfect crystal, and the semilocal search for the defect's structures."]}}